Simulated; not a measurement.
{"formula": "IrI2Br", "space_group": "C2/m", "property": "Bader charges", "method": {"name": "r²SCAN+rVV10, with Bader's analysis of the density", "program": "our DFT code", "known_error": "In our tests on over 100 crystals, our DFT code's and VASP's mean charges of an element differed by 0.01 e in the median, and by about 0.3 e at most, in perchlorates, where our DFT code's match a calculation with all the electrons."}, "notes": ["A Bader charge is not an oxidation state: in a salt it's usually smaller, and in an alloy it also counts how the atoms share the space.", "Our own script averages the atoms' charges, and gives any maximum of the density on a bond between two like atoms of a non-metal or metalloid to those atoms.", "The values leave out spin–orbit coupling.", "The remaining notes are on the crystal's structure and ground state.", "In our tests on compounds of Rh, Ir, Pd, Pt or Au with oxygen or a halogen, the gap in r²SCAN+rVV10 was typically 30 to 50% narrower than HSE06's, which may itself be too wide."], "values": {"mean_charges_e": {"Ir": 0.33, "I": -0.02, "Br": -0.29}, "mean_basin_volumes_Å3": {"Ir": 17.7, "I": 37.0, "Br": 31.8}}, "structure": {"cell": {"a": 6.757, "b": 11.421, "c": 6.744, "beta": 108.28}, "sites": [["Ir", "4g", 0, 0.1641, 0], ["I", "8j", 0.2455, 0.3255, 0.2317], ["Br", "4i", 0.21, 0, 0.2211]], "relaxed_in": "r²SCAN+rVV10", "starting_structure": "a calculated one from the Open Quantum Materials Database"}, "ground_state": {"method": "r²SCAN+rVV10", "program": "our DFT code", "energy_above_hull_meV_per_atom": 7, "magnetic_order": "none"}, "run_times": {"this_property": ["Our DFT code, r²SCAN+rVV10 single point with Bader charges (8 atoms, 180 k-points): 50 s on 4 vCPUs (Intel Xeon)."]}}